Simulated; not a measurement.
{"formula": "La2Pd4GaGe3", "space_group": "P-4m2", "property": "plasma frequency and Fermi velocity", "method": {"name": "r²SCAN", "program": "The DFT code and BoltzTraP2 26.3.1", "known_error": "In our tests on 28 metals, its plasma frequencies missed the measured ones by 13% in the median and were mostly too high, most of all in the magnets Fe and FeSn, at 1.7 and 2.6 times the measured."}, "notes": ["BoltzTraP2 interpolated the bands from 660 irreducible k-points. The sums over the Fermi surface are at 300 K, without spin–orbit coupling. The plasma frequency is Drude's, unscreened. All electrons are taken to have one mean free path λ, which isn't calculated. Correlations that make electrons heavier are left out."], "values": {"plasma_frequency_eV": 4.24, "rms_fermi_velocity_1e5_m_per_s": 4.8, "resistivity_times_mean_free_path_1e-16_ohm_m2": 14.3, "lowest_plasma_frequency_eV": 2.98, "highest_plasma_frequency_eV": 4.74, "resistivity_times_mean_free_path_along_best_axis_1e-16_ohm_m2": 11.4, "resistivity_times_mean_free_path_along_worst_axis_1e-16_ohm_m2": 30.0}, "structure": {"cell": {"a": 4.374, "c": 10.17}, "sites": [["La", "2g", 0, 0.5, 0.2517], ["Pd", "1a", 0, 0, 0], ["Pd", "1b", 0.5, 0.5, 0], ["Pd", "2g", 0, 0.5, 0.6271], ["Ga", "1c", 0.5, 0.5, 0.5], ["Ge", "1d", 0, 0, 0.5], ["Ge", "2g", 0, 0.5, 0.8722]], "relaxed_in": "r²SCAN", "starting_structure": "a calculated one from the Alexandria database"}, "ground_state": {"method": "r²SCAN", "program": "dft", "energy_above_hull_meV_per_atom": 0, "magnetic_order": "none"}, "notes_on_the_results": {"notes": ["The plasma frequency is 4.74 eV in the ab plane and 2.98 along c, with a root mean square of 4.24. On their own k-mesh, these sums have 0.58 states per eV and atom at the Fermi level.", "The resistivity times λ is 11.4 × 10⁻¹⁶ Ω m² in the ab plane and 30.0 along c, with a harmonic mean of 14.3."]}, "run_times": {"this_property": ["r²SCAN single point with band energies (10 atoms, 256 k-points, bands at 50 k-points): 28 s on 4 vCPUs (AMD EPYC).", "r²SCAN single point with band energies, 6 runs (10 atoms, 256 k-points): from 15 s (bands at 115 k-points) to 41 s (bands at 320 k-points) on 16 vCPUs (AMD EPYC), summing to 3.3 min.", "BoltzTraP2, band interpolation and Boltzmann transport, 4 runs (10 atoms, 7 bands): from 4 s (50 irreducible k-points) to 12 s (660 irreducible k-points) on 4 vCPUs (AMD EPYC), summing to 27 s.", "Together these used 56 vCPU-minutes."]}}